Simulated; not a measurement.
{"formula": "CaIrSiN", "space_group": "P4/nmm", "property": "band gap", "method": {"name": "HSE06, without phonons or spin–orbit coupling, but for the values that name the coupling", "program": "dft", "known_error": "In our tests HSE06 closed several narrow gaps, of up to 0.3 eV, and an optical one of 0.75 eV. A zero can also be false where the real crystal has a lower symmetry."}, "notes": ["The calculation keeps the crystal's symmetry, so it could miss a gap that needs orbitals or charges to order, or atoms to pair."], "values": {"band_gap_eV": 0.0, "band_gap_with_spin_orbit_eV": 0.0}, "structure": {"origin_choice": 2, "cell": {"a": 3.918, "c": 8.265}, "sites": [["Ca", "2c", 0.25, 0.25, 0.3591], ["Ir", "2a", 0.75, 0.25, 0], ["Si", "2c", 0.25, 0.25, 0.8412], ["N", "2c", 0.25, 0.25, 0.6386]], "relaxed_in": "r²SCAN", "starting_structure": "a guess, made by putting other elements into another crystal's structure, and relaxing or resizing it with learned potentials"}, "ground_state": {"method": "r²SCAN", "program": "dft", "energy_above_hull_meV_per_atom": 0, "band_gap_eV": 0.0, "band_gap_with_spin_orbit_eV": 0.0, "magnetic_order": "none"}, "notes_on_the_results": {"notes": ["When HSE06 is made self-consistent with spin–orbit coupling, there is still no gap."]}, "run_times": {"this_property": ["HSE06 single point with band energies (8 atoms, 128 k-points, bands at 5 k-points): 96 s on 16 vCPUs (Intel Xeon).", "HSE06 single point (8 atoms, 128 k-points): 28 s on 16 vCPUs (AMD EPYC).", "r²SCAN+SOC single point with band energies (8 atoms, 196 k-points, with a search for the band edges over many further k-points): 13 s on 16 vCPUs (AMD EPYC).", "HSE06+SOC single point with band energies (8 atoms, 128 k-points, bands at 2 k-points): 3.2 min on 16 vCPUs (AMD EPYC).", "Together these used 87 vCPU-minutes."]}}